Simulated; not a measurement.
{"formula": "Ca2InAl", "space_group": "P4/mmm", "property": "orbital make-up of the electronic states", "method": {"name": "r²SCAN, with Löwdin's projections of the states", "program": "our DFT code", "known_error": "In our tests on 61 crystals, our DFT code and VASP agreed within 0.05 eV on a centre and 1 point on a share nine times in ten, but another choice of orbitals often changes a share by 10 to 60% of itself, and typically moves a centre by 0.1 eV, or by 0.3 for an early metal's d and 0.7 for a metal's p."}, "notes": ["Our DFT code projects the states on free atoms' orbitals, made orthogonal by Löwdin's method, and our own script averages over energy, so counts and shares are approximate.", "A shell's centre is the mean energy of the middle 80% of its filled states, over all its element's atoms, and its marks are the means around their 10% and 90% points. Its count includes its share of the bonds, so a formally empty shell has one too.", "Energies are from the Fermi level, and states are counted down to −17 eV. A shell may have gaps between its marks, so its centre is a mean and needn't be a level. Weight in a distant band can pull a mark far out, and the centre too.", "Densities of states are of both spins, and are converged to about 5%, except beside narrow peaks and in dips. Those at the Fermi level are averaged over about 0.1 eV, so beside a steep edge they take in its tail.", "The rest of the states lies in shells that aren't named, such as most elements' outer s, or in no orbital, as between the atoms. Most metals' empty p shells aren't projected on, so their neighbours' counts and shares take in part of that weight.", "The empty d shell of Ca is projected on for the shares, and not for the counts.", "The d shell of Ca is wide enough to take in part of the neighbours' states, so its weight at the Fermi level can be too high.", "These states are calculated without spin–orbit coupling, which would split In 5p."], "values": {"filled_shells": {"In 5s": {"electrons_per_atom": 1.6, "centre_eV": -5.38, "lower_mark_eV": -6.7, "upper_mark_eV": -2.6}, "In 5p": {"electrons_per_atom": 2.8, "centre_eV": -1.64, "lower_mark_eV": -4.3, "upper_mark_eV": -0.5}, "Al 3p": {"electrons_per_atom": 2.7, "centre_eV": -1.5, "lower_mark_eV": -4.0, "upper_mark_eV": -0.4}}, "states_at_the_fermi_level_per_eV_per_atom": 0.47, "mean_states_per_eV_per_atom_in_ranges_from_the_fermi_level": {"−1.5 to 0 eV": 0.61, "−0.3 to 0 eV": 0.47, "0 to 0.3 eV": 0.44, "0 to 1.5 eV": 0.47}, "shares_at_the_fermi_level_percent": {"Ca 3d": 37, "Al 3p": 31, "In 5p": 23, "In 5s": 2, "the rest": 6}, "states_at_the_fermi_level_per_eV_per_atom_of_its_element": {"Ca 3d": 0.34, "In 5s": 0.041, "In 5p": 0.43, "Al 3p": 0.58}}, "structure": {"cell": {"a": 5.342, "c": 3.782}, "sites": [["Ca", "2e", 0, 0.5, 0.5], ["In", "1a", 0, 0, 0], ["Al", "1c", 0.5, 0.5, 0]], "relaxed_in": "r²SCAN", "starting_structure": "a calculated one from the Alexandria database"}, "ground_state": {"method": "r²SCAN", "program": "our DFT code", "energy_above_hull_meV_per_atom": 72, "magnetic_order": "none"}, "notes_on_the_results": {"notes": ["Within 1.5 eV of the Fermi level the density of states, per eV and atom and averaged over about 0.1 eV, is highest (1.03) at −1.45 eV. It stays above half of that from −1.83 to −0.58 eV, which reaches beyond those 1.5 eV. Within 1.5 eV of the Fermi level it is lowest (0.35) at −0.35 eV."]}, "run_times": {"this_property": ["Our DFT code, r²SCAN single point with density of states, 2 runs (4 atoms, 441 k-points, 2,448-point k-mesh for the density of states): 20 to 27 s each on 4 vCPUs (Intel Xeon).", "Of these, the runs added for the analysis of the shells (methods run: r²SCAN) used 1.8 vCPU-minutes.", "Of these, the runs added for the analysis of the Fermi level (methods run: r²SCAN) used 80 vCPU-seconds.", "A calculation may also rest on runs that weren't added for it."]}}